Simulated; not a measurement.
{"formula": "Ti5CuIn4", "space_group": "P4/mmm", "property": "magnetic moments under pressure", "method": {"name": "r²SCAN, from cells of slightly less and more volume with the shape and atoms relaxed, at 0 K", "program": "dft", "known_error": "In our tests of r²SCAN on three strongly magnetic metals, the net moment's fall with pressure was within 12% of the measured one in two of them, but three times too small in YFe₂, and in 29 crystals whose d ln m/d ln V was 1 or more, another meta-GGA found no magnetic order in half, and typically differed by a factor of two in the rest."}, "notes": ["The remaining notes are on the crystal's structure and ground state.", "r²SCAN can give a metal moments that are too large, or that the real one lacks, and can choose the wrong order."], "caution": "Some of these results are doubtful; see the notes after them.", "values": {"log_moment_slope_with_log_volume": null, "hydrostatic_bulk_modulus_GPa": null}, "structure": {"cell": {"a": 2.958, "c": 20.709}, "sites": [["Ti", "1a", 0, 0, 0], ["Ti", "2g", 0, 0, 0.2079], ["Ti", "2g", 0, 0, 0.4192], ["Cu", "1d", 0.5, 0.5, 0.5], ["In", "2h", 0.5, 0.5, 0.1039], ["In", "2h", 0.5, 0.5, 0.3123]], "relaxed_in": "r²SCAN", "starting_structure": "a calculated one from the Alexandria database"}, "ground_state": {"method": "r²SCAN", "program": "dft", "energy_above_hull_meV_per_atom": 27, "magnetic_order": "ferrimagnetic"}, "notes_on_the_results": {"notes": ["Under pressure the energy jumps in a strained cell, as it does where the electrons end in another state, so the numbers that follow may be far off, and don't count as results. With 2% less and more volume (steps of 0.02 in ln V), and the shape and atoms relaxed, in the same magnetic order, the pressure changes by +2.13 and −1.23 GPa, which is a bulk modulus of 84.1 GPa. Each 1% of volume changes a by 0.27% and c by 0.46%. The integral of the spin density's size, which is 0.40 μB per atom, changes by −11.55% when squeezed and by +39.59% when stretched. Those make no single slope, as where the spin state changes. The squeezed side alone gives a d ln m/d ln V of 5.78 and the stretched side 19.80, and neither counts as a result.", "Its elastic constants didn't settle whether the structure is mechanically stable, and these results are for it with its symmetry kept."]}, "run_times": {"this_property": ["r²SCAN relaxation in a fixed cell, 7 runs (10 atoms, 576 k-points, spin-polarised): from 26 s (3 steps) to 1.7 min (4 steps) on 16 vCPUs, summing to 5.9 min."]}}